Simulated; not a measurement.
{"formula": "Sc2NbAlB8", "space_group": "P6/mmm", "property": "Bader charges", "method": {"name": "r²SCAN, with Bader's analysis of the density", "program": "our DFT code", "known_error": "In our tests on over 100 crystals, our DFT code's and VASP's mean charges of an element differed by 0.01 e in the median, and by about 0.3 e at most, in perchlorates, where our DFT code's match a calculation with all the electrons."}, "notes": ["Sites are numbered by element in the order of the structure's list, and are given only where an element's atoms differ by 0.05 e or more.", "A Bader charge is not an oxidation state: in a salt it's usually smaller, and in an alloy it also counts how the atoms share the space.", "Our own script averages the atoms' charges, and gives any maximum of the density on a bond between two like atoms of a non-metal or metalloid to those atoms.", "Electrons between the atoms, as in an electride, count as an atom's unless the density has a maximum there."], "values": {"mean_charges_e": {"Sc": 1.54, "Nb": 1.45, "Al": 2.37, "B": -0.86}, "charges_of_unlike_sites_e": {"B1": -0.76, "B2": -0.96}, "mean_basin_volumes_Å3": {"Sc": 9.3, "Nb": 11.5, "Al": 4.2, "B": 9.7}}, "structure": {"cell": {"a": 3.075, "c": 13.705}, "sites": [["Sc", "2e", 0, 0, 0.2506], ["Nb", "1a", 0, 0, 0], ["Al", "1b", 0, 0, 0.5], ["B", "4h", "1/3", "2/3", 0.124], ["B", "4h", "1/3", "2/3", 0.3837]], "relaxed_in": "r²SCAN", "starting_structure": "a calculated one, made by putting other elements into a structure from the Materials Project or the Crystallography Open Database and relaxing it with the learned potential PET-OMat"}, "ground_state": {"method": "r²SCAN", "program": "our DFT code", "energy_above_hull_meV_per_atom": 44, "magnetic_order": "none"}, "run_times": {"this_property": ["Our DFT code, r²SCAN single point with Bader charges (12 atoms, 1,024 k-points): 26 s on 4 vCPUs (AMD EPYC)."]}}